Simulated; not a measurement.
{"formula": "Y2Cu2In", "space_group": "P4/mbm", "property": "electric field gradients and quadrupole couplings", "method": {"name": "r²SCAN", "program": "dft", "known_error": "In our tests on 74 crystals, 83 quadrupole couplings of various elements lay typically 10% from the measured ones, and within 25% four times in five, though small ones can be far off."}, "notes": ["The gradients are for atoms at rest. Vzz is the tensor's principal value of largest size. A coupling is the size of eQVzz/h, for the isotope's tabulated quadrupole moment Q (Stone, IAEA, INDC(NDS)-0833, 2021).", "Spin–orbit coupling is left out, which can move the gradients at and beside In. In our tests it moved some heavy elements' by next to nothing, and Bi's in Bi₂Se₃ by over half."], "caution": "Some of these results are doubtful; see the notes after them.", "structure": {"cell": {"a": 7.503, "c": 3.744}, "sites": [["Y", "4g", 0.1739, 0.6739, 0], ["Cu", "4h", 0.381, 0.881, 0.5], ["In", "2b", 0, 0, 0.5]], "relaxed_in": "r²SCAN", "starting_structure": "a calculated one from the Materials Project"}, "values": {"sites": {"Y": {"Vzz_1e21_V_per_m2": 3.29, "asymmetry": 0.84}, "Cu": {"Vzz_1e21_V_per_m2": 4.29, "asymmetry": 0.71, "Vzz_axis": "along c", "isotope": "63Cu", "quadrupole_coupling_size_MHz": 22.8, "highest_NQR_line_MHz": 12.3}, "In": {"Vzz_1e21_V_per_m2": 9.48, "asymmetry": 0.0, "isotope": "115In", "quadrupole_coupling_size_MHz": 177, "highest_NQR_line_MHz": 29.5}}}, "ground_state": {"method": "r²SCAN", "program": "dft", "energy_above_hull_meV_per_atom": 0, "magnetic_order": "none"}, "notes_on_the_results": {"notes": ["By Löwdin's projections, Cu's d orbitals hold 9.70 electrons, and dxy + dx²−y² − (dxz + dyz)/2 − dz² is +0.01, with z along the axis of Vzz. These counts move charge from anions to cations, so they compare only between sites with like neighbours, and to about 0.03 electron. A positive imbalance makes Vzz more positive, but uneven p orbitals, which aren't counted, often outweigh it.", "At Y and In, a coarser mesh of k-points may change the gradient by up to a quarter, or by 0.04 × 10²¹ V/m² where it is small.", "Where the asymmetry is near 1, Vzz's sign and axis say little."]}, "run_times": {"this_property": ["r²SCAN single point with electric field gradients (10 atoms, 1,944 k-points): 22 s on 16 vCPUs (AMD EPYC).", "r²SCAN single point with electric field gradients (10 atoms, 882 k-points): 30 s on 4 vCPUs (AMD EPYC).", "r²SCAN single point (10 atoms, 400 k-points): 23 s on 4 vCPUs (AMD EPYC).", "Together these used 9.4 vCPU-minutes."]}}